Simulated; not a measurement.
{"formula": "Ag2Au7Al2", "space_group": "Imm2", "property": "Mössbauer parameters", "of": {"nucleus": "197Au"}, "method": {"name": "r²SCAN", "program": "dft", "known_error": "Those of linear gold(I) were 11 to 38% too small, and those of square-planar gold(III) up to 1.9 mm/s off, most of all where the measured one is near zero."}, "notes": ["Spin–orbit coupling is left out, which can move the gradients at and beside Au. In our tests it moved some heavy elements' by next to nothing, and Bi's in Bi₂Se₃ by over half.", "Where the asymmetry is near 1, the signs and Vzz's axis say little."], "caution": "Some of these results are doubtful; see the notes after them.", "values": {"sites": {"Au1": {"isomer_shift_mm_per_s": null, "quadrupole_splitting_mm_per_s": -0.89, "Vzz_1e21_V_per_m2": -7.42, "asymmetry": 0.93, "Vzz_axis": "along b"}, "Au2": {"isomer_shift_mm_per_s": null, "quadrupole_splitting_mm_per_s": 0.19, "Vzz_1e21_V_per_m2": 1.6, "asymmetry": 0.77, "Vzz_axis": "along a"}, "Au3": {"isomer_shift_mm_per_s": null, "quadrupole_splitting_mm_per_s": -1.26, "Vzz_1e21_V_per_m2": -10.7, "asymmetry": 0.82, "Vzz_axis": "at 53° to its shortest bond (to Al)"}, "Au4": {"isomer_shift_mm_per_s": null, "quadrupole_splitting_mm_per_s": 0.91, "Vzz_1e21_V_per_m2": 7.57, "asymmetry": 0.94, "Vzz_axis": "towards a neighbouring Al"}}}, "structure": {"cell": {"a": 4.103, "b": 13.122, "c": 7.08}, "sites": [["Ag", "2a", 0, 0, 0], ["Ag", "2b", 0, 0.5, 0.2038], ["Au", "2a", 0, 0, 0.396], ["Au", "4d", 0, 0.1577, 0.7014], ["Au", "4d", 0, 0.3458, 0.4864], ["Au", "4d", 0, 0.3506, 0.9098], ["Al", "4d", 0, 0.1978, 0.2009]], "relaxed_in": "r²SCAN", "starting_structure": "a calculated one from the Alexandria database"}, "ground_state": {"method": "r²SCAN", "program": "dft", "energy_above_hull_meV_per_atom": 37, "magnetic_order": "none"}, "notes_on_the_results": {"notes": ["The parameters are for atoms at rest. Velocities are for the γ ray of 77.3 keV. The splitting has the sign of eQVzz, for the ground level's tabulated quadrupole moment Q of +547 mb (Stone, IAEA, INDC(NDS)-0833, 2021). A site's number counts its element's sites in the structure's order.", "At Au1 the isomer shift comes out as +0.78 mm/s.", "At Au2 the isomer shift comes out as +0.24 mm/s.", "At Au2, a coarser mesh of k-points changes the quadrupole splitting by 0.04 mm/s.", "At Au3 the isomer shift comes out as +2.32 mm/s.", "At Au3, a coarser mesh of k-points changes the quadrupole splitting by 0.06 mm/s.", "At Au4 the isomer shift comes out as +1.73 mm/s.", "At Au4, a coarser mesh of k-points changes the quadrupole splitting by 0.04 mm/s.", "By Löwdin's projections in the DFT code, Au1's d orbitals hold 9.75 electrons, and dxy + dx²−y² − (dxz + dyz)/2 − dz² is +0.05, with z along the axis of Vzz; Au3's d orbitals hold 9.69 electrons, and dxy + dx²−y² − (dxz + dyz)/2 − dz² is +0.01, with z along the axis of Vzz; Au4's d orbitals hold 9.69 electrons, and dxy + dx²−y² − (dxz + dyz)/2 − dz² is −0.04, with z along the axis of Vzz. These counts move charge from anions to cations, so they compare only between sites with like neighbours, and to about 0.03 electron. A positive imbalance makes Vzz more positive, but uneven p orbitals, which aren't counted, often outweigh it.", "The isomer shift is against a source in Pt, from the density at the nucleus by a straight line that is fitted to the measured shifts of 12 sites. It misses those by nearly a fifth of their range, so the shift isn't given as a value."]}, "run_times": {"this_property": ["r²SCAN single point with electric field gradients (11 atoms, 1,080 k-points): 2.1 min on 4 vCPUs (Intel Xeon).", "r²SCAN single point with electric field gradients on a coarser k-mesh as a check (11 atoms, 480 k-points): 81 s on 4 vCPUs (Intel Xeon).", "r²SCAN single point (11 atoms, 480 k-points): 77 s on 4 vCPUs (AMD EPYC).", "Together these used 19 vCPU-minutes."]}}